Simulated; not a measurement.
{"formula": "KSmPdO3", "space_group": "C2/m", "property": "effective masses", "method": {"name": "r²SCAN without spin–orbit coupling or phonons, as the bare bands' conductivity masses, averaged over each edge's carriers at 300 K", "program": "Our DFT code and BoltzTraP2 26.3.1"}, "notes": ["A carrier's mass is the harmonic mean over directions.", "The distance to the next band is the least at one k-point, among the states within 0.1 eV of the edge.", "Real 4f levels, which are left out, can lie within the gap, and then take the place of a band edge.", "Values are capped at 50 mₑ. A heavier mass is only rough, and the interpolation's noise can make it far too light.", "Coordinates of k are in the reciprocal axes of the conventional cell.", "The remaining notes are on the crystal's structure and ground state.", "Sm is calculated as trivalent, with its 4f electrons held in the core, so their moment and levels are left out. Its PAW file is pslibrary's, regenerated with an added f projector that was set by agreement with VASP.", "Sm's empty 4f level may really lie below the conduction band, and narrow the gap."], "caution": "Some of these results are doubtful; see the notes after them.", "structure": {"cell": {"a": 13.119, "b": 3.922, "c": 7.361, "beta": 104.68}, "sites": [["K", "4i", 0.1433, 0, 0.0642], ["Sm", "4i", 0.1496, 0, 0.5774], ["Pd", "4i", 0.4933, 0, 0.7252], ["O", "4i", 0.0063, 0, 0.309], ["O", "4i", 0.3305, 0, 0.6325], ["O", "4i", 0.3474, 0, 0.2239]], "relaxed_in": "r²SCAN", "starting_structure": "a measured one from the Crystallography Open Database"}, "values": {"electron_mass_mₑ": 0.54, "electron_masses_by_direction_mₑ": {"along b": 0.18, "at 10° from a": 28, "at 10° from the normal to the ab plane": "over 50"}, "electron_density_of_states_mass_mₑ": 3.2, "effective_density_of_conduction_states_at_300_K_per_cm3": 1.4e+20, "conduction_bottom_at": "zone-boundary point k = (1, 0, 0)", "distance_to_the_next_conduction_band_eV": 0.11, "hole_mass_mₑ": 2.6, "hole_masses_by_direction_mₑ": {"along b": 0.91, "at 2° from c": 30, "at 2° from the normal to the bc plane": "over 50"}, "hole_density_of_states_mass_mₑ": 12, "effective_density_of_valence_states_at_300_K_per_cm3": 1e+21, "valence_top_at": "zone-boundary point k = (0.5, 0.5, 0)", "distance_to_the_next_valence_band_eV": 0.0}, "ground_state": {"method": "r²SCAN", "program": "our DFT code", "energy_above_hull_meV_per_atom": 0, "magnetic_order_without_4f_moments": "none"}, "notes_on_the_results": {"notes": ["Electrons, whose edge lies at the zone-boundary point k = (1, 0, 0): 0.18 mₑ along b, 27.6 at 10° from a and 57 at 10° from the normal to the ab plane, with a harmonic mean of 0.54. Their density-of-states mass, with all bands and valleys, is 3.19 mₑ. At the edge's own wavevector, the next band lies 0.22 eV higher. Among the states within 0.1 eV of the edge, that vertical distance falls to about 0.11 eV.", "Holes, whose edge lies at the zone-boundary point k = (0.5, 0.5, 0): 0.91 mₑ along b, 29.7 at 2° from c and 300 at 2° from the normal to the bc plane, with a harmonic mean of 2.64. Their density-of-states mass, with all bands and valleys, is 11.9 mₑ. At the edge's own wavevector, the next band lies 0.01 eV lower. Among the states within 0.1 eV of the edge, that vertical distance falls to zero.", "The gap of these bands, 0.97 eV, is well under HSE06's, 2.41, so a light band's mass is probably too light.", "The remaining notes are on the crystal's structure and ground state.", "In our tests on compounds of Rh, Ir, Pd, Pt or Au with oxygen or a halogen, so narrow a gap in r²SCAN was typically 45 to 65% narrower than HSE06's, which may itself be too wide."], "on_the_method": {"known_error": "These bands' gap is far from HSE06's, which our tests don't cover, and a light band's mass can then be off by a factor of two or more."}}, "run_times": {"this_property": ["Our DFT code, r²SCAN single point with band energies, 5 runs (12 atoms, 128 k-points): from 9 s (bands at 86 k-points) to 14 s (bands at 320 k-points) on 16 vCPUs (AMD EPYC), summing to 57 s.", "Our DFT code, r²SCAN single point with band energies (12 atoms, 128 k-points, bands at 1 k-point): 13 s on 4 vCPUs (AMD EPYC).", "BoltzTraP2, band interpolation and Boltzmann transport (12 atoms, 7 bands, 597 irreducible k-points): 8 s on 4 vCPUs (AMD EPYC).", "Together these used 17 vCPU-minutes."]}}